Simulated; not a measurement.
{"film": "amorphous In–Ga–Zn oxide (In:Ga:Zn = 3:1:1)", "defect": "none", "method": "Plane-wave PAW DFT in VASP 6.6.1, with the potentials In_d, Ga_d_GW, Zn, O and H, at 450 eV, in a periodic amorphous cell of about 72 metal atoms, made self-consistent at the one k-point (¼, ¼, ¼). Each run begins with a rough one in PBEsol, which in a charged cell gives a BRMIX warning, as it starts from neutral atoms. Every run is a single point at a structure that r²SCAN relaxed in our DFT code, in a cell that a learned potential had quenched. The O K edge is the absorption of X-rays by one O's 1s electron, in the dipole approximation, as the mean of three polarisations. The cell is made self-consistent, without spin, with a whole 1s electron or half of one taken from that O and from the cell, in the meta-GGA r²SCAN or LAK. With that density held, the empty levels are found at four special k-points. A line's energy is its level, plus the cost in total energy of the whole hole in the same functional, plus one constant for each method, which puts crystalline ZnO's highest peak at 537.6 eV, the median of seven published spectra, which span 1.1 eV. Lines are Gaussians, 1 eV wide at half height, and there are no vibrations or excitations of a second electron. Everything is for 528 to 548 eV. The edge is where the cross-section first reaches 0.25 Mb, the mean energy is weighted by it, and a peak is a maximum that stands out by 3% of the highest. An initial-state shift is the depth of r²SCAN's 1s level with no hole, less the mean in the perfect cell. The O were drawn at random. In, Ga and Zn count as bonded to O within 2.65, 2.35 and 2.5 Å, and to H within 2.45, 2.2 and 2.25, and H to O within 1.3.", "film's_making": "The film is modelled by 8 cubic, periodic and stoichiometric cells of 168 atoms, with no surface and no hydrogen of their own. A learned potential cooled each from a melt, at 10 K/ps from 1,900 to 700 K, at no pressure. r²SCAN relaxed the cells to zero pressure, though a cube keeps a shear stress of about 1 GPa, and aged them: it put a vacancy (neutral, and +2) or a proton at each O, or a hydride beside each metal atom, relaxed, undid that and relaxed again, and kept any form that was over 0.04 eV lower with no O–O or metal–metal bond. A wider search can still find lower ones. A sputtered or ALD film isn't made so, and its structure may differ.", "known_errors": "At three sites in r²SCAN with a whole hole, a 3×3×3 mesh in place of the four k-points changed the cross-section by 1% on average, and moved the edge and peaks by at most 0.1 eV, though a faint peak can come or go. No larger cell was tried, and no second code has repeated a spectrum.", "lab_check": "Six measured peaks of crystalline β-Ga₂O₃, In₂O₃ and Mg(OH)₂ were compared with our nearest ones. On the scale that we had fixed beforehand, from the highest peaks of ZnO and MgO, r²SCAN's with a whole hole were 1.0 eV off on average, or 30% of the peaks' spacing, which misses our bar of 15%. That matched different peaks of MgO, so after seeing the spectra we set the scale here on ZnO alone. On it the miss is 0.5 eV (15%) with a whole hole in either functional, which is no fresh test. Half a hole does as well on the oxides, but gives no separate first peak in the hydroxide. The heights weren't checked, and we found no measured spectrum of a film like these or of a defect.", "series": "O K edges: perfect cells of amorphous In–Ga–Zn oxide (In:Ga:Zn = 3:1:1)", "cell": {"name": "cell 5", "atoms": "In42 Ga14 Zn14 O98", "side_Å": 13.07, "film's_density_g/cm³": 6.27}, "atoms": [{"O": "atom 161", "neighbours_(and_how_many_O_each_metal_has)": "Ga at 1.85 Å (4 O), In at 2.07 Å (6 O), In at 2.14 Å (6 O)", "initial-state_shift_in_r²SCAN_eV": 0.25, "cross-section_in_Mb_at_every_0.5_eV_from_528_eV": {"r²SCAN, whole hole": "0.00 0.00 0.00 0.00 0.00 0.01 0.05 0.13 0.26 0.41 0.54 0.74 1.00 1.34 1.28 0.83 0.58 0.61 0.68 0.72 0.79 0.85 0.77 0.62 0.52 0.48 0.41 0.33 0.30 0.27 0.27 0.29 0.29 0.30 0.33 0.31 0.30 0.32 0.36 0.39 0.41"}, "peaks_in_eV_(and_Mb)": {"r²SCAN, whole hole": "534.7 (1.39), 538.5 (0.85)", "r²SCAN, half a hole": "534.8 (1.32), 538.3 (1.12)", "LAK, whole hole": "534.7 (1.37), 538.5 (0.80)"}, "edge_eV": {"r²SCAN, whole hole": 531.96, "r²SCAN, half a hole": 531.84, "LAK, whole hole": 531.96}, "mean_energy_eV": {"r²SCAN, whole hole": 538.33, "r²SCAN, half a hole": 538.57, "LAK, whole hole": 538.32}}, {"O": "atom 164", "neighbours_(and_how_many_O_each_metal_has)": "Ga at 1.91 Å (5 O), In at 2.07 Å (5 O), In at 2.15 Å (6 O)", "initial-state_shift_in_r²SCAN_eV": -0.29, "cross-section_in_Mb_at_every_0.5_eV_from_528_eV": {"r²SCAN, whole hole": "0.00 0.00 0.00 0.00 0.01 0.03 0.10 0.27 0.52 0.75 0.82 0.73 0.63 0.64 0.74 0.74 0.72 0.78 0.82 0.75 0.68 0.60 0.56 0.63 0.60 0.51 0.45 0.36 0.34 0.39 0.43 0.42 0.37 0.34 0.34 0.36 0.37 0.37 0.38 0.37 0.36"}, "peaks_in_eV_(and_Mb)": {"r²SCAN, whole hole": "532.9 (0.83), 535.2 (0.76), 536.9 (0.82), 539.6 (0.64), 543.1 (0.44)", "r²SCAN, half a hole": "533.0 (0.80), 536.9 (0.95), 539.3 (0.84), 542.8 (0.50)", "LAK, whole hole": "532.9 (0.79), 535.1 (0.78), 536.8 (0.79), 539.6 (0.61), 543.0 (0.42)"}, "edge_eV": {"r²SCAN, whole hole": 531.45, "r²SCAN, half a hole": 531.26, "LAK, whole hole": 531.42}, "mean_energy_eV": {"r²SCAN, whole hole": 538.49, "r²SCAN, half a hole": 538.66, "LAK, whole hole": 538.47}}, {"O": "atom 79", "neighbours_(and_how_many_O_each_metal_has)": "Ga at 1.88 Å (5 O), Ga at 2.00 Å (5 O), In at 2.17 Å (6 O)", "initial-state_shift_in_r²SCAN_eV": -0.1, "cross-section_in_Mb_at_every_0.5_eV_from_528_eV": {"r²SCAN, whole hole": "0.00 0.00 0.00 0.00 0.00 0.01 0.05 0.14 0.26 0.39 0.59 1.00 1.39 1.27 0.88 0.65 0.65 0.69 0.67 0.66 0.70 0.69 0.63 0.61 0.61 0.58 0.52 0.44 0.38 0.37 0.35 0.31 0.29 0.26 0.23 0.23 0.23 0.25 0.32 0.38 0.42"}, "peaks_in_eV_(and_Mb)": {"r²SCAN, whole hole": "534.1 (1.41), 538.2 (0.71)", "r²SCAN, half a hole": "534.4 (1.43), 536.3 (0.87), 538.1 (0.89)", "LAK, whole hole": "534.1 (1.41), 538.2 (0.69)"}, "edge_eV": {"r²SCAN, whole hole": 531.95, "r²SCAN, half a hole": 532.19, "LAK, whole hole": 531.9}, "mean_energy_eV": {"r²SCAN, whole hole": 538.2, "r²SCAN, half a hole": 538.51, "LAK, whole hole": 538.12}}, {"O": "atom 73", "neighbours_(and_how_many_O_each_metal_has)": "Zn at 1.93 Å (4 O), In at 2.10 Å (5 O), In at 2.18 Å (6 O), In at 2.22 Å (6 O)", "initial-state_shift_in_r²SCAN_eV": 0.25, "cross-section_in_Mb_at_every_0.5_eV_from_528_eV": {"r²SCAN, whole hole": "0.00 0.00 0.00 0.00 0.00 0.01 0.04 0.11 0.23 0.45 0.73 0.96 1.11 0.99 0.70 0.61 0.71 0.80 0.76 0.72 0.78 0.74 0.64 0.58 0.57 0.57 0.59 0.55 0.47 0.44 0.42 0.37 0.32 0.28 0.27 0.27 0.27 0.27 0.28 0.30 0.33"}, "peaks_in_eV_(and_Mb)": {"r²SCAN, whole hole": "534.0 (1.11), 536.6 (0.80), 538.1 (0.78)", "r²SCAN, half a hole": "533.9 (1.10), 536.2 (0.92), 537.9 (0.93), 540.7 (0.79)", "LAK, whole hole": "534.0 (1.09), 536.4 (0.78), 538.0 (0.74)"}, "edge_eV": {"r²SCAN, whole hole": 532.06, "r²SCAN, half a hole": 531.94, "LAK, whole hole": 532.0}, "mean_energy_eV": {"r²SCAN, whole hole": 538.4, "r²SCAN, half a hole": 538.63, "LAK, whole hole": 538.37}}, {"O": "atom 136", "neighbours_(and_how_many_O_each_metal_has)": "Ga at 1.89 Å (4 O), Zn at 2.03 Å (4 O), In at 2.23 Å (5 O), In at 2.39 Å (6 O)", "initial-state_shift_in_r²SCAN_eV": 0.2, "cross-section_in_Mb_at_every_0.5_eV_from_528_eV": {"r²SCAN, whole hole": "0.00 0.00 0.00 0.00 0.00 0.01 0.04 0.16 0.42 0.78 0.92 0.88 0.92 0.84 0.70 0.69 0.61 0.50 0.55 0.75 0.82 0.77 0.74 0.70 0.63 0.54 0.53 0.55 0.55 0.52 0.45 0.37 0.33 0.32 0.31 0.27 0.27 0.29 0.32 0.32 0.30"}, "peaks_in_eV_(and_Mb)": {"r²SCAN, whole hole": "533.0 (0.92), 534.1 (0.93), 537.9 (0.82)", "r²SCAN, half a hole": "533.6 (0.94), 539.2 (0.93), 542.1 (0.72)", "LAK, whole hole": "532.8 (0.89), 534.0 (0.90), 537.9 (0.77), 541.6 (0.55)"}, "edge_eV": {"r²SCAN, whole hole": 531.71, "r²SCAN, half a hole": 531.57, "LAK, whole hole": 531.63}, "mean_energy_eV": {"r²SCAN, whole hole": 538.4, "r²SCAN, half a hole": 538.63, "LAK, whole hole": 538.37}}, {"O": "atom 122", "neighbours_(and_how_many_O_each_metal_has)": "Zn at 1.96 Å (4 O), Zn at 2.05 Å (4 O), In at 2.15 Å (6 O), In at 2.21 Å (6 O)", "initial-state_shift_in_r²SCAN_eV": -0.39, "cross-section_in_Mb_at_every_0.5_eV_from_528_eV": {"r²SCAN, whole hole": "0.00 0.00 0.00 0.00 0.01 0.03 0.07 0.15 0.26 0.46 0.69 0.88 1.01 0.90 0.75 0.63 0.56 0.59 0.76 0.95 0.92 0.83 0.81 0.78 0.74 0.67 0.57 0.50 0.46 0.38 0.33 0.30 0.28 0.27 0.26 0.26 0.25 0.24 0.24 0.25 0.25"}, "peaks_in_eV_(and_Mb)": {"r²SCAN, whole hole": "534.0 (1.01), 537.6 (0.96)", "r²SCAN, half a hole": "534.2 (0.96), 537.6 (1.03), 539.9 (1.01)", "LAK, whole hole": "534.0 (1.01), 537.6 (0.91)"}, "edge_eV": {"r²SCAN, whole hole": 531.97, "r²SCAN, half a hole": 531.85, "LAK, whole hole": 531.96}, "mean_energy_eV": {"r²SCAN, whole hole": 538.3, "r²SCAN, half a hole": 538.57, "LAK, whole hole": 538.28}}, {"O": "atom 112", "neighbours_(and_how_many_O_each_metal_has)": "Ga at 1.86 Å (4 O), In at 2.06 Å (4 O), In at 2.18 Å (6 O)", "initial-state_shift_in_r²SCAN_eV": -0.03, "cross-section_in_Mb_at_every_0.5_eV_from_528_eV": {"r²SCAN, whole hole": "0.00 0.00 0.00 0.00 0.01 0.03 0.11 0.21 0.35 0.49 0.57 0.66 0.78 0.88 0.97 0.97 0.89 0.86 0.89 0.91 0.84 0.70 0.57 0.54 0.56 0.48 0.41 0.36 0.30 0.28 0.27 0.28 0.29 0.29 0.31 0.32 0.31 0.31 0.33 0.32 0.31"}, "peaks_in_eV_(and_Mb)": {"r²SCAN, whole hole": "535.2 (0.98), 537.3 (0.91)", "r²SCAN, half a hole": "537.8 (1.11)", "LAK, whole hole": "535.1 (1.01), 537.2 (0.87), 539.9 (0.53)"}, "edge_eV": {"r²SCAN, whole hole": 531.65, "r²SCAN, half a hole": 531.54, "LAK, whole hole": 531.61}, "mean_energy_eV": {"r²SCAN, whole hole": 538.21, "r²SCAN, half a hole": 538.49, "LAK, whole hole": 538.16}}, {"O": "atom 155", "neighbours_(and_how_many_O_each_metal_has)": "In at 2.07 Å (5 O), In at 2.10 Å (6 O), In at 2.10 Å (5 O)", "initial-state_shift_in_r²SCAN_eV": -0.55, "cross-section_in_Mb_at_every_0.5_eV_from_528_eV": {"r²SCAN, whole hole": "0.00 0.00 0.00 0.00 0.02 0.07 0.19 0.40 0.59 0.66 0.66 0.66 0.66 0.70 0.71 0.68 0.68 0.71 0.73 0.74 0.71 0.67 0.71 0.69 0.61 0.51 0.37 0.31 0.31 0.36 0.41 0.38 0.32 0.32 0.36 0.39 0.38 0.36 0.34 0.36 0.39"}, "peaks_in_eV_(and_Mb)": {"r²SCAN, whole hole": "534.8 (0.72), 537.5 (0.74), 539.1 (0.71), 543.1 (0.41), 545.7 (0.39)", "r²SCAN, half a hole": "533.0 (0.70), 535.0 (0.85), 537.4 (0.85), 539.8 (0.85), 542.8 (0.51), 545.5 (0.43)", "LAK, whole hole": "534.3 (0.76), 536.9 (0.71), 539.2 (0.66), 543.0 (0.40), 545.7 (0.38)"}, "edge_eV": {"r²SCAN, whole hole": 531.15, "r²SCAN, half a hole": 530.91, "LAK, whole hole": 531.11}, "mean_energy_eV": {"r²SCAN, whole hole": 538.41, "r²SCAN, half a hole": 538.53, "LAK, whole hole": 538.39}}], "mean_spectrum_of_those_atoms": {"cross-section_in_Mb_at_every_0.5_eV_from_528_eV": {"r²SCAN, whole hole": "0.00 0.00 0.00 0.00 0.01 0.03 0.08 0.20 0.36 0.55 0.69 0.81 0.94 0.94 0.84 0.73 0.68 0.69 0.73 0.78 0.78 0.73 0.68 0.65 0.61 0.54 0.48 0.42 0.39 0.38 0.37 0.34 0.31 0.30 0.30 0.30 0.30 0.30 0.32 0.34 0.35", "r²SCAN, half a hole": "0.00 0.00 0.00 0.01 0.02 0.06 0.13 0.24 0.37 0.51 0.65 0.77 0.87 0.96 0.93 0.84 0.80 0.82 0.86 0.91 0.94 0.91 0.87 0.84 0.80 0.73 0.63 0.55 0.51 0.49 0.45 0.40 0.38 0.36 0.35 0.34 0.34 0.35 0.36 0.37 0.38", "LAK, whole hole": "0.00 0.00 0.00 0.00 0.01 0.03 0.09 0.21 0.37 0.54 0.67 0.81 0.94 0.94 0.84 0.72 0.66 0.67 0.71 0.74 0.73 0.69 0.64 0.62 0.58 0.53 0.47 0.42 0.38 0.37 0.36 0.33 0.30 0.29 0.30 0.30 0.29 0.29 0.31 0.33 0.34"}, "peaks_in_eV_(and_Mb)": {"r²SCAN, whole hole": "534.2 (0.96), 537.8 (0.78)", "r²SCAN, half a hole": "534.6 (0.96), 537.9 (0.94)", "LAK, whole hole": "534.2 (0.96), 537.7 (0.74)"}, "edge_eV": {"r²SCAN, whole hole": 531.68, "r²SCAN, half a hole": 531.55, "LAK, whole hole": 531.65}, "mean_energy_eV": {"r²SCAN, whole hole": 538.34, "r²SCAN, half a hole": 538.57, "LAK, whole hole": 538.31}}, "run_times": ["r²SCAN ground state, with core levels and field gradients, in VASP (168 atoms): 1,169 s on 16 vCPUs (AMD EPYC).", "r²SCAN single point with a core hole, and its absorption at that density, in VASP, 8 runs (168 atoms): 1,341 to 3,049 s each on 16 vCPUs (AMD EPYC, Intel Xeon).", "r²SCAN single point with half a core hole, and its absorption at that density, in VASP, 8 runs (168 atoms): 1,704 to 2,890 s each on 16 vCPUs (AMD EPYC, Intel Xeon).", "LAK single point with a core hole, and its absorption at that density, in VASP, 8 runs (168 atoms): 1,987 to 3,420 s each on 16 vCPUs (AMD EPYC, Intel Xeon).", "LAK ground state, with core levels and field gradients, in VASP (168 atoms): 1,102 s on 16 vCPUs (AMD EPYC)."]}